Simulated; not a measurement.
{"formula": "C10H16N10OS2", "space_group": "P-1", "property": "band gap", "method": {"name": "HSE06, without phonons or spin–orbit coupling, but for the values that name the coupling", "program": "dft", "known_error": ""}, "notes": ["HSE06's band edges were sought on its k-mesh, at points where the ground state's bands lie at or near their edges, and where its own levels pointed to a narrower gap. So a place that symmetry doesn't fix is usually taken from those bands, and is only rough.", "Coordinates of k are in the reciprocal axes of the conventional cell."], "values": {"band_gap_eV": 3.15, "gap_type": "indirect", "valence_top_at": "Γ", "conduction_bottom_at": "zone-boundary point k = (0, 0.5, 0)", "least_direct_gap_eV": 3.21, "least_direct_gap_at": "near k = (0, 0.33, 0.17)", "band_gap_with_spin_orbit_eV": 3.15}, "structure": {"cell": {"a": 7.68, "b": 7.804, "c": 15.086, "alpha": 82.31, "beta": 90.31, "gamma": 60.96}, "sites": [["C", "2i", 0.0304, 0.2338, 0.0044], ["C", "2i", 0.08, 0.3868, 0.3373], ["C", "2i", 0.1082, 0.7136, 0.9277], ["C", "2i", 0.1774, 0.243, 0.8846], ["C", "2i", 0.1364, 0.2078, 0.3906], ["C", "2i", 0.1791, 0.9225, 0.7209], ["C", "2i", 0.2172, 0.3919, 0.4605], ["C", "2i", 0.295, 0.0581, 0.9341], ["C", "2i", 0.2963, 0.4503, 0.5296], ["C", "2i", 0.4588, 0.7438, 0.2553], ["H", "2i", 0.0068, 0.7824, 0.3334], ["H", "2i", 0.0101, 0.4359, 0.2698], ["H", "2i", 0.0657, 0.8674, 0.232], ["H", "2i", 0.123, 0.0808, 0.3799], ["H", "2i", 0.2031, 0.3011, 0.8201], ["H", "2i", 0.2408, 0.5668, 0.9398], ["H", "2i", 0.2471, 0.9392, 0.0613], ["H", "2i", 0.1927, 0.4132, 0.1128], ["H", "2i", 0.273, 0.1079, 0.5247], ["H", "2i", 0.2721, 0.6018, 0.5198], ["H", "2i", 0.3332, 0.6515, 0.8031], ["H", "2i", 0.3603, 0.3327, 0.1882], ["H", "2i", 0.4327, 0.9315, 0.9217], ["H", "2i", 0.3643, 0.0333, 0.1971], ["H", "2i", 0.4329, 0.5255, 0.6614], ["H", "2i", 0.4855, 0.9603, 0.3039], ["O", "2i", 0.3128, 0.2892, 0.141], ["N", "2i", 0.0197, 0.1003, 0.7149], ["N", "2i", -0.0138, 0.6489, 0.0716], ["N", "2i", 0.0702, 0.8404, 0.8563], ["N", "2i", 0.1287, 0.5013, 0.3814], ["N", "2i", 0.1993, 0.0553, 0.0094], ["N", "2i", 0.2046, 0.7875, 0.7935], ["N", "2i", 0.2235, 0.2133, 0.4683], ["N", "2i", 0.3878, 0.3234, 0.6008], ["N", "2i", 0.4525, 0.3837, 0.6673], ["N", "2i", 0.4338, 0.9247, 0.251], ["S", "2i", 0.3511, 0.8512, 0.6432], ["S", "2i", 0.3875, 0.6621, 0.1706]], "relaxed_in": "r²SCAN+rVV10", "starting_structure": "a measured one from the Crystallography Open Database"}, "ground_state": {"method": "r²SCAN+rVV10", "program": "dft", "energy_above_hull_meV_per_atom": 176, "band_gap_eV": 2.41, "magnetic_order": "none"}, "notes_on_the_results": {"notes": ["Spin–orbit coupling doesn't change the gap in r²SCAN on this structure, and so is taken not to change HSE06's.", "The remaining notes are on the crystal's structure and ground state.", "Its volume ends 7% smaller than in the measured structure from which it began. The calculation leaves out thermal and zero-point expansion."]}, "run_times": {"this_property": ["HSE06 single point with band energies (78 atoms, 12 k-points, bands at 7 k-points): 70 s on 32 vCPUs (Intel Xeon).", "r²SCAN single point, 2 runs (78 atoms): 15 s (18 k-points) and 43 s (60 k-points) on 16 vCPUs (Intel Xeon).", "r²SCAN single point with band energies, 3 runs (78 atoms, 18 k-points): from 26 s (bands at 15 k-points) to 65 s (bands at 71 k-points) on 16 vCPUs (Intel Xeon), summing to 2.2 min.", "r²SCAN+SOC single point with band energies (78 atoms, 18 k-points, with a search for the band edges over many further k-points): 55 s on 16 vCPUs (Intel Xeon).", "Together these used 1.7 vCPU-hours.", "Of these, the runs added for a study of the band edges with spin–orbit coupling (methods run: r²SCAN, r²SCAN+SOC) used 66 vCPU-minutes.", "A calculation may also rest on runs that weren't added for it."]}}